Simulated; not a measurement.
{"formula": "C6H6N2O3", "space_group": "P-1", "property": "refractive index and optical absorption", "method": {"name": "r²SCAN+rVV10 by independent particles, moved to HSE06's gap, without excitons, local fields, phonons or spin–orbit coupling", "program": "dft", "known_error": "In our tests on three crystals of molecules or rare-gas atoms the refractive index was 6 to 9% too high, partly because their relaxed cells are denser than the measured ones."}, "notes": ["Local fields, which are strong in a molecule or a molecular ion, would lower the index most along its bonds, and can halve the birefringence, though they hardly changed a carbonate's.", "The onsets rest on HSE06's gap, which is too narrow in such crystals, and leave out excitons, which lower a real edge and so take back much of that error, or reverse it. In our two tests, that gap lay 0.3 and 0.4 eV above the measured edge of absorption.", "Coordinates of k are in the reciprocal axes of the conventional cell.", "The remaining notes are on the crystal's structure and ground state.", "In a crystal of molecules, the gap in r²SCAN+rVV10 was typically 35 to 45% narrower than by G₀W₀ in our tests."], "values": {"refractive_index_at_long_wavelengths": 1.72, "electronic_permittivity": 2.95, "refractive_index_at_589_nm": 1.76, "refractive_index_at_589_nm_by_polarisation": {"at 35° from b": 1.48, "at 27° from a": 1.79, "at 62° from c": 1.97}, "birefringence_at_long_wavelengths": 0.441, "birefringence_at_589_nm": 0.492, "abbe_number": 25, "onset_of_direct_absorption_at_1_per_μm_eV": 4.46, "onset_above_band_gap_eV": 0.05, "onset_of_direct_absorption_at_10_per_μm_eV": 4.5, "direct_absorption_at_589_nm_per_μm": 0, "efficiency_of_an_ideal_solar_cell_0.5_μm_thick_by_direct_absorption_percent": 0.0}, "structure": {"cell": {"a": 7.169, "b": 7.257, "c": 7.723, "alpha": 106.17, "beta": 103.65, "gamma": 115.61}, "sites": [["C", "2i", 0.0653, 0.1347, 0.3718], ["C", "2i", 0.2015, 0.4214, 0.6767], ["C", "2i", 0.3024, 0.9493, 0.1882], ["C", "2i", 0.3899, 0.3898, 0.6623], ["C", "2i", 0.4034, 0.4876, 0.1913], ["C", "2i", 0.42, 0.1393, 0.3893], ["H", "2i", 0.1408, 0.7592, 0.5356], ["H", "2i", 0.1609, 0.7981, 0.1778], ["H", "2i", 0.2302, 0.9938, 0.0775], ["H", "2i", 0.2646, 0.5076, 0.1985], ["H", "2i", 0.3771, 0.361, 0.058], ["H", "2i", 0.4255, 0.9129, 0.1555], ["O", "2i", 0.0659, 0.0179, 0.7912], ["O", "2i", 0.2037, 0.5547, 0.8141], ["O", "2i", 0.3757, 0.7607, 0.5113], ["N", "2i", 0.0182, 0.2649, 0.4981], ["N", "2i", 0.2968, 0.2115, 0.4717]], "relaxed_in": "r²SCAN+rVV10", "starting_structure": "a measured one from the Crystallography Open Database"}, "ground_state": {"method": "r²SCAN+rVV10", "program": "dft", "energy_above_hull_meV_per_atom": 199, "magnetic_order": "none"}, "notes_on_the_results": {"notes": ["Every transition is moved up by 0.93 eV, which makes the least direct gap 4.46 eV, as in HSE06. The band gap in HSE06 is 4.40 eV, and without phonons nothing is absorbed between the two.", "The transition across r²SCAN+rVV10's least direct gap, at a point near k = (0, 0.22, −0.06), is weak: its Kane energy 2|p|²/m is 0.29 eV, as a mean over polarisations. The first transition at that point whose mean Kane energy is 1 eV or more lies 1.35 eV higher. But absorption is strong just above that gap, so the transition across the least direct gap doesn't describe the edge.", "Some polarisation reaches 1 per μm at 4.46 eV, and at 4.92 eV all of them do, a spread of 0.47 eV. The first polarisation lies at 44° from a and the last at 6° from b, 83° apart.", "Up to 11 eV, the mean ε₂, smoothed by 0.1 eV, has 5 peaks, of which the lowest in energy and the most prominent are 2.4 at 5.0 eV, 3.5 at 5.9 eV, 2.5 at 7.8 eV and 2.2 at 9.0 eV.", "The remaining notes are on the crystal's structure and ground state.", "Its volume ends 5% smaller than in the measured structure from which it began. The calculation leaves out thermal and zero-point expansion."]}, "run_times": {"this_property": ["HSE06 single point with band energies (34 atoms, 3×3×3 k-mesh, bands at 10 k-points): 23 s on 16 vCPUs (AMD EPYC).", "r²SCAN+rVV10 single point with independent-particle optics (34 atoms, 4×4×4 k-mesh, 138 bands, k·p interpolation between the k-points): 26 s on 16 vCPUs (AMD EPYC).", "r²SCAN+rVV10 single point with independent-particle optics (34 atoms, 4×4×4 k-mesh, 1 k-point for the optics, 51 empty bands): 20 s on 16 vCPUs (AMD EPYC).", "Together these used 18 vCPU-minutes."]}}